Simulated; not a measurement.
{"formula": "AlP", "space_group": "P6_3mc", "property": "effective masses", "method": {"name": "r²SCAN without spin–orbit coupling or phonons, as the bare bands' conductivity masses, averaged over each edge's carriers at 300 K", "program": "The DFT code and BoltzTraP2 26.3.1", "known_error": "In our tests against HSE06 with spin–orbit coupling, r²SCAN's mean masses were 8% off for the electrons of 12 semiconductors and 13% off for the holes of nine, which were mostly too light."}, "notes": ["A carrier's mass is the harmonic mean over directions.", "The distance to the next band is the least at one k-point, among the states within 0.1 eV of the edge.", "The remaining notes are on the crystal's structure and ground state.", "The gap in r²SCAN is typically 20 to 30% too narrow, by our tests."], "structure": {"cell": {"a": 3.868, "c": 6.35}, "sites": [["Al", "2b", "1/3", "2/3", 0], ["P", "2b", "1/3", "2/3", 0.3748]], "relaxed_in": "r²SCAN", "starting_structure": "a calculated one from the Alexandria database"}, "values": {"electron_mass_mₑ": 0.33, "electron_masses_by_direction_mₑ": {"in the ab plane": 0.24, "along c": 1.0}, "electron_density_of_states_mass_mₑ": 1.1, "effective_density_of_conduction_states_at_300_K_per_cm3": 2.9e+19, "conduction_bottom_at": "M", "distance_to_the_next_conduction_band_eV": 0.72, "hole_mass_mₑ": 0.96, "hole_masses_by_direction_mₑ": {"in the ab plane": 0.85, "along c": 1.3}, "hole_density_of_states_mass_mₑ": 1.5, "effective_density_of_valence_states_at_300_K_per_cm3": 4.8e+19, "valence_top_at": "Γ", "distance_to_the_next_valence_band_eV": 0.0}, "ground_state": {"method": "r²SCAN", "program": "dft", "energy_above_hull_meV_per_atom": 5, "magnetic_order": "none"}, "notes_on_the_results": {"notes": ["Two bands meet at the valence top.", "The remaining notes are on the crystal's structure and ground state.", "The crystal lies 5 meV per atom above another structure of this formula, a measured one (COD 9008831) in space group F-43m."]}, "run_times": {"this_property": ["r²SCAN single point with band energies, 6 runs (4 atoms, 144 k-points): from 5 s (bands at 64 k-points) to 8 s (bands at 320 k-points) on 4 vCPUs (AMD EPYC), summing to 42 s.", "BoltzTraP2, band interpolation and Boltzmann transport (4 atoms, 5 bands, 621 irreducible k-points): 87 s on 4 vCPUs (AMD EPYC).", "Together these used 8.6 vCPU-minutes."]}}